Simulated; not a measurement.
{"formula": "Zr2CoAs", "space_group": "Amm2", "property": "plasma frequency and Fermi velocity", "method": {"name": "r²SCAN", "program": "The DFT code and BoltzTraP2 26.3.1", "known_error": "In our tests on 28 metals, its plasma frequencies missed the measured ones by 13% in the median and were mostly too high, most of all in the magnets Fe and FeSn, at 1.7 and 2.6 times the measured."}, "notes": ["BoltzTraP2 interpolated the bands from 2938 irreducible k-points. The sums over the Fermi surface are at 300 K, without spin–orbit coupling, averaged over magnetic domains. The plasma frequency is Drude's, unscreened. All electrons are taken to have one mean free path λ, which isn't calculated. Correlations that make electrons heavier are left out.", "These are the figures of the magnetic order that is given, and can change much with that order.", "The remaining notes are on the crystal's structure and ground state.", "r²SCAN puts the magnetic metals Cr, Fe and Co too low in energy beside many of their compounds, so one that has been made can seem unstable, most of all where that element is among its competing phases.", "r²SCAN can give a metal moments that are too large, or that the real one lacks, and can choose the wrong order."], "caution": "The crystal's structure or ground state is in some doubt; see the notes after the results.", "values": {"plasma_frequency_eV": 1.71, "rms_fermi_velocity_1e5_m_per_s": 2.14, "resistivity_times_mean_free_path_1e-16_ohm_m2": 38.9, "lowest_plasma_frequency_eV": 1.53, "highest_plasma_frequency_eV": 2.0, "resistivity_times_mean_free_path_along_best_axis_1e-16_ohm_m2": 29.1, "resistivity_times_mean_free_path_along_worst_axis_1e-16_ohm_m2": 48.6}, "structure": {"cell": {"a": 3.804, "b": 3.721, "c": 10.063}, "sites": [["Zr", "2a", 0, 0, 0], ["Zr", "2b", 0.5, 0, 0.2891], ["Co", "2a", 0, 0, 0.7361], ["As", "2b", 0.5, 0, 0.5737]], "relaxed_in": "r²SCAN", "starting_structure": "a calculated one from the Alexandria database"}, "ground_state": {"method": "r²SCAN", "program": "dft", "energy_above_hull_meV_per_atom": 39, "magnetic_order": "antiferromagnetic"}, "notes_on_the_results": {"notes": ["The plasma frequency is 2.00 eV along a, 1.57 along c and 1.53 along b, with a root mean square of 1.71. On their own k-mesh, these sums have 0.44 states per eV and atom at the Fermi level.", "The resistivity times λ is 29.1 × 10⁻¹⁶ Ω m² along a, 45.1 along b and 48.6 along c, with a harmonic mean of 38.9.", "The remaining notes are on the crystal's structure and ground state.", "Another structure of this formula, one built by analogy with a form of Zr₂CoP, in space group P2_1/m, lies 17 meV per atom below the crystal.", "In its magnetic order, a distortion strains the crystal by up to 0.2%, which is averaged out in the structure that is given."]}, "run_times": {"this_property": ["r²SCAN single point with band energies, 11 runs (8 atoms, 640 k-points, spin-polarised): from 44 s (bands at 160 k-points) to 1.9 min (bands at 413 k-points) on 16 vCPUs, summing to 13 min.", "BoltzTraP2, band interpolation and Boltzmann transport, 4 runs (8 atoms, 10 bands): from 4 s (160 irreducible k-points) to 38 s (2,938 irreducible k-points) on 4 vCPUs (Intel Xeon), summing to 55 s.", "Together these used 3.5 vCPU-hours."]}}